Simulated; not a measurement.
{"formula": "Ba2IrO3", "space_group": "Immm", "property": "Mössbauer parameters", "of": {"nucleus": "193Ir"}, "method": {"name": "r²SCAN", "program": "dft", "known_error": "These runs use's own PAW data, which differ from the ground state's."}, "notes": ["Spin–orbit coupling is left out, which can move the gradients at and beside Ir. In our tests it moved some heavy elements' by next to nothing, and Bi's in Bi₂Se₃ by over half."], "values": {"sites": {"Ir": {"isomer_shift_mm_per_s": -0.48, "quadrupole_splitting_mm_per_s": -2.07, "Vzz_1e21_V_per_m2": -13.3, "asymmetry": 0.24, "Vzz_axis": "along c (towards a neighbouring O)"}}}, "structure": {"cell": {"a": 3.887, "b": 4.021, "c": 13.399}, "sites": [["Ba", "4i", 0, 0, 0.3537], ["Ir", "2a", 0, 0, 0], ["O", "2b", 0, 0.5, 0.5], ["O", "4i", 0, 0, 0.1557]], "relaxed_in": "r²SCAN", "starting_structure": "a calculated one from the Alexandria database"}, "ground_state": {"method": "r²SCAN", "program": "dft", "energy_above_hull_meV_per_atom": 63, "magnetic_order": "none"}, "notes_on_the_results": {"notes": ["The parameters are for atoms at rest. Velocities are for the γ ray of 73 keV. The splitting has the sign of eQVzz, for the ground level's tabulated quadrupole moment Q of +751 mb (Stone, IAEA, INDC(NDS)-0833, 2021).", "By Löwdin's projections in the DFT code, Ir's d orbitals hold 7.51 electrons, and dxy + dx²−y² − (dxz + dyz)/2 − dz² is +0.22, with z along the axis of Vzz. These counts move charge from anions to cations, so they compare only between sites with like neighbours, and to about 0.03 electron. A positive imbalance makes Vzz more positive, but uneven p orbitals, which aren't counted, often outweigh it.", "The isomer shift is against Ir metal, from the density at the nucleus by a straight line that is fitted to the measured shifts of 7 sites. So few sites make the known error itself unsure, and five of them are complex ions, which we calculated in salts of our own choice.", "The remaining notes are on the crystal's structure and ground state.", "Spin–orbit coupling takes the ground state's density of states at the Fermi level from 0.27 to 0.34 per eV per atom."]}, "run_times": {"this_property": ["r²SCAN single point with electric field gradients (6 atoms, 3,840 k-points): 64 s on 4 vCPUs (Intel Xeon).", "r²SCAN single point with electric field gradients on a coarser k-mesh as a check (6 atoms, 1,944 k-points): 19 s on 4 vCPUs (Intel Xeon).", "r²SCAN single point (6 atoms, 960 k-points): 25 s on 4 vCPUs (AMD EPYC).", "Together these used 7.2 vCPU-minutes."]}}